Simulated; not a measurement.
{"material": "Fm-3m HoTe(100) on P-6m2 WC(10-10)", "family": "joints between two conductors", "design": {"substrate": "WC", "film": "HoTe", "fit": 1}, "method": "One abrupt interface between two stoichiometric slabs in vacuum, at 0 K, with the film strained to the substrate. Indices are on the axes of each space group's standard setting. Each crystal was relaxed beforehand in r²SCAN+rVV10 in VASP. The learned potential PET-MAD ranked its faces and endings, and with D3 chose the arrangement, and but for magnetic metals and some other magnets set the film's thinning and inner displacements and each slab's far face, which DFT holds as they are. r²SCAN+rVV10 in our DFT code (PAW, 480 eV, dipole correction) relaxed up to 6 Å on each side of the interface, and the same atoms of each slab alone, for up to three pairs of endings. The values are those of the pair with the highest work of separation less the cost of its two cuts, which is the potential's less what the bare slabs gain in DFT.", "check_against_measurements": {"summary": "The works were compared with published values for 30 pairs. The 6 pairs of solid elements, whose values rest on estimated surface energies, were 0.27 J/m² off (root mean square), but the 24 of a metal on a carbide, nitride or boride, mostly measured as liquid drops and then raised by 28% (the median by which the solid metals' calculated surface energies exceed their liquids' measured surface tensions), were 1.3 J/m² too high on average, and their differences hardly beat predicting none (1.15 against 1.26 J/m²). The work functions of 41 faces, nearly all of elements, were 0.31 eV off, and 0.11 eV too low on average. Works between other compounds, and the distance, are unchecked. About a fifth of the library was added after this comparison: most of its magnets, ordered alloys and semimetals, every crystal of over 24 atoms, and those with Pr, Nd or a noble gas.", "properties": {"work of separation": {"bar": "missed, with an error in a change of 1.18 J/m², against a bar of 0.45 and 1.44 for predicting no change", "least_change_taken_as_resolved": "1.45 J/m²"}, "contact potential": {"bar": "missed, with an error in a change of 0.41 eV, against a bar of 0.30 and 0.82 for predicting no change", "least_change_taken_as_resolved": "0.45 eV"}}}, "known_limit": "Where our DFT code holds a lanthanide's 4f shell in the core, it uses pslibrary's PAW files with an added f projector. That projector was set by agreement with VASP, so a repeat in VASP isn't wholly independent.", "warnings": ["The 4f electrons of Ho are held in the core, as for a trivalent atom, by pslibrary's PAW files with an added f projector that was set by agreement with VASP.", "Nothing tests how far the two crystals would react in time, or whether this interface could be grown. Other faces, endings or oxygen contents can give very different values."], "substrate": {"formula": "WC", "space_group": "P-6m2", "lattice_lengths_A": [2.905, 2.905, 2.833], "face": "(10-10)", "cells_in_the_ending": 1, "outer_planes_before_relaxing": "C, W at 0.8 Å, C at 2.5 Å", "on_the_relaxed_bare_face": "each element's outermost atom lies at a depth of 0.0 Å for C and 0.6 Å for W", "bare_work_function_eV": 5.49}, "film": {"formula": "HoTe", "space_group": "Fm-3m", "lattice_lengths_A": [6.089, 6.089, 6.089], "face": "(100)", "cells_in_the_ending": 1, "outer_planes_before_relaxing": "HoTe, HoTe at 3.0 Å", "on_the_relaxed_bare_face": "each element's outermost atom lies at a depth of 0.0 Å for Te and 0.7 Å for Ho", "note": "The lattice lengths are the unstrained crystal's, and the bare levels the strained film's.", "bare_work_function_eV": 3.34}, "fit": "4 cells of HoTe(100) on 9 of WC(10-10), with [01-1] along [0001], in 74.1 Å² and 122 atoms; the film is strained by +1.2% and −1.3% in the plane and +0.2% along its normal", "values": {"work_of_separation_J_per_m2": 2.67, "shortest_distance_across_A": 2.3, "contact_potential_eV": -2.15}, "standard_errors": {}, "definitions": {"work_of_separation_J_per_m2": "The energy to part the interface into two relaxed slabs, with the film still strained.", "shortest_distance_across_A": "The shortest distance between an atom of the substrate and one of the film.", "contact_potential_eV": "The film's work function less the substrate's, on the bare faces that join."}, "search": ["the learned potential PET-MAD, with D3's dispersion, relaxed 32 placings, and has a work of separation of 2.25 J/m² for this one", "WC ends, before relaxing and in one cell of its face, in C, W at 0.8 Å, C at 2.5 Å", "HoTe ends, before relaxing and in one cell of its face, in HoTe, HoTe at 3.0 Å", "the potential has no spin, and was given Y in place of Ho"], "other_endings": [], "bonding": "shortest distance across 2.30 Å (Ho–C, the film's atom first); contacts within 1.17 times their covalent radii and 0.7 Å of both atoms' shortest: Ho–C 10.8 per nm² at 2.30–2.66 Å, Ho–W 2.7 per nm² at 3.00 Å", "structure": {"cell_A": [[8.499, 0.0, 0.0], [0.0, 8.715, 0.0], [0.0, 0.0, 38.4]], "symbols": "W C W C W C W C W C W C W C W C W C W C W C W C W C W C W C W C W C W C W C W C W C W C W C W C W C W C W C W C W C W C W C W C W C W C W C W C W C W C W C W C W C W C W C W C W C Ho Te Ho Te Ho Te Ho Te Ho Te Ho Te Ho Te Ho Te Ho Te Ho Te Ho Te Ho Te Ho Te Ho Te Ho Te Ho Te", "substrate_atoms": 90, "positions_from_the_learned_potential_A": [[8.5, 8.71, 7.32], [1.41, 1.45, 8.04], [8.5, 1.45, 9.75], [1.41, 8.71, 10.6], [0.0, 0.0, 12.28], [1.42, 1.45, 13.11], [0.0, 1.45, 14.81], [1.42, 0.0, 15.66], [0.01, 8.7, 17.36], [1.43, 1.45, 18.09], [8.5, 2.9, 7.32], [1.41, 4.36, 8.04], [8.5, 4.36, 9.75], [1.41, 2.9, 10.6], [0.0, 2.9, 12.28], [1.42, 4.36, 13.11], [0.01, 4.35, 14.78], [1.42, 2.91, 15.65], [0.01, 2.92, 17.34], [1.38, 4.38, 18.12], [8.5, 5.81, 7.32], [1.41, 7.26, 8.04], [8.5, 7.26, 9.75], [1.41, 5.81, 10.6], [0.0, 5.81, 12.28], [1.42, 7.26, 13.11], [0.01, 7.27, 14.78], [1.43, 5.81, 15.62], [8.49, 5.81, 17.26], [1.39, 7.24, 18.11], [2.83, 8.71, 7.32], [4.25, 1.45, 8.04], [2.83, 1.45, 9.75], [4.24, 8.71, 10.6], [2.83, 0.0, 12.28], [4.25, 1.45, 13.11], [2.84, 1.45, 14.82], [4.25, 8.71, 15.66], [2.84, 8.71, 17.37], [4.24, 1.45, 18.09], [2.83, 2.9, 7.32], [4.25, 4.36, 8.04], [2.83, 4.36, 9.75], [4.24, 2.9, 10.6], [2.83, 2.9, 12.28], [4.25, 4.36, 13.11], [2.84, 4.36, 14.8], [4.25, 2.91, 15.65], [2.84, 2.92, 17.38], [4.29, 4.38, 18.12], [2.83, 5.81, 7.32], [4.25, 7.26, 8.04], [2.83, 7.26, 9.75], [4.24, 5.81, 10.6], [2.83, 5.81, 12.28], [4.25, 7.26, 13.11], [2.84, 7.26, 14.81], [4.24, 5.81, 15.62], [2.84, 5.81, 17.37], [4.28, 7.24, 18.11], [5.66, 8.71, 7.32], [7.08, 1.45, 8.04], [5.66, 1.45, 9.75], [7.08, 8.71, 10.6], [5.67, 0.0, 12.28], [7.08, 1.45, 13.11], [5.67, 1.45, 14.81], [7.08, 0.0, 15.65], [5.67, 8.7, 17.36], [7.09, 1.46, 18.26], [5.66, 2.9, 7.32], [7.08, 4.36, 8.04], [5.66, 4.36, 9.75], [7.08, 2.9, 10.6], [5.67, 2.9, 12.28], [7.08, 4.36, 13.11], [5.66, 4.35, 14.78], [7.08, 2.9, 15.63], [5.67, 2.92, 17.34], [7.08, 4.38, 17.94], [5.66, 5.81, 7.32], [7.08, 7.26, 8.04], [5.66, 7.26, 9.75], [7.08, 5.81, 10.6], [5.67, 5.81, 12.28], [7.08, 7.26, 13.11], [5.66, 7.27, 14.78], [7.08, 5.81, 15.56], [5.68, 5.81, 17.26], [7.08, 7.22, 17.97], [7.1, 8.09, 30.4], [4.97, 1.56, 31.08], [4.98, 1.55, 27.98], [7.1, 8.09, 27.44], [7.1, 8.07, 24.38], [4.98, 1.54, 24.63], [5.15, 1.54, 20.17], [7.09, 7.99, 21.38], [2.85, 8.09, 30.4], [0.73, 1.56, 31.08], [0.73, 1.55, 27.98], [2.85, 8.09, 27.44], [2.84, 8.08, 24.36], [0.72, 1.54, 24.63], [0.51, 1.54, 20.17], [2.84, 8.12, 21.36], [7.1, 3.74, 30.4], [4.97, 5.91, 31.08], [4.98, 5.91, 27.98], [7.1, 3.73, 27.44], [7.09, 3.72, 24.37], [4.96, 5.9, 24.63], [4.81, 5.9, 20.1], [7.09, 3.81, 21.37], [2.85, 3.74, 30.4], [0.73, 5.91, 31.08], [0.73, 5.91, 27.98], [2.85, 3.73, 27.44], [2.85, 3.71, 24.38], [0.73, 5.9, 24.63], [0.86, 5.9, 20.1], [2.83, 3.66, 21.38]], "relaxed_positions_A": [[8.5, 8.71, 7.32], [1.41, 1.45, 8.04], [8.5, 1.45, 9.75], [1.41, 8.71, 10.6], [0.0, 0.0, 12.28], [1.42, 1.45, 13.11], [0.0, 1.45, 14.8], [1.42, 0.0, 15.65], [-0.0, 8.7, 17.33], [1.42, 1.46, 18.05], [8.5, 2.9, 7.32], [1.41, 4.36, 8.04], [8.5, 4.36, 9.75], [1.41, 2.9, 10.6], [0.0, 2.9, 12.28], [1.42, 4.36, 13.11], [0.0, 4.35, 14.78], [1.42, 2.91, 15.65], [-0.0, 2.92, 17.32], [1.37, 4.39, 18.11], [8.5, 5.81, 7.32], [1.41, 7.26, 8.04], [8.5, 7.26, 9.75], [1.41, 5.81, 10.6], [0.0, 5.81, 12.28], [1.42, 7.26, 13.11], [0.0, 7.27, 14.78], [1.43, 5.81, 15.62], [8.47, 5.81, 17.23], [1.37, 7.24, 18.1], [2.83, 8.71, 7.32], [4.25, 1.45, 8.04], [2.83, 1.45, 9.75], [4.24, 8.71, 10.6], [2.83, 0.0, 12.28], [4.25, 1.45, 13.11], [2.83, 1.45, 14.82], [4.24, 8.72, 15.65], [2.83, 8.71, 17.36], [4.24, 1.46, 18.05], [2.83, 2.9, 7.32], [4.25, 4.36, 8.04], [2.83, 4.36, 9.75], [4.24, 2.9, 10.6], [2.83, 2.9, 12.28], [4.25, 4.36, 13.11], [2.83, 4.36, 14.8], [4.24, 2.91, 15.65], [2.83, 2.92, 17.36], [4.3, 4.39, 18.11], [2.83, 5.81, 7.32], [4.25, 7.26, 8.04], [2.83, 7.26, 9.75], [4.24, 5.81, 10.6], [2.83, 5.81, 12.28], [4.25, 7.26, 13.11], [2.83, 7.27, 14.81], [4.24, 5.81, 15.62], [2.83, 5.81, 17.34], [4.29, 7.24, 18.1], [5.66, 8.71, 7.32], [7.08, 1.45, 8.04], [5.66, 1.45, 9.75], [7.08, 8.71, 10.6], [5.67, 0.0, 12.28], [7.08, 1.45, 13.11], [5.66, 1.45, 14.8], [7.08, 0.01, 15.64], [5.67, 8.7, 17.33], [7.08, 1.46, 18.28], [5.66, 2.9, 7.32], [7.08, 4.36, 8.04], [5.66, 4.36, 9.75], [7.08, 2.9, 10.6], [5.67, 2.9, 12.28], [7.08, 4.36, 13.11], [5.66, 4.35, 14.78], [7.08, 2.9, 15.64], [5.67, 2.92, 17.32], [7.08, 4.39, 17.87], [5.66, 5.81, 7.32], [7.08, 7.26, 8.04], [5.66, 7.26, 9.75], [7.08, 5.81, 10.6], [5.67, 5.81, 12.28], [7.08, 7.26, 13.11], [5.66, 7.27, 14.78], [7.08, 5.81, 15.55], [5.69, 5.81, 17.23], [7.08, 7.23, 17.88], [7.09, 8.05, 30.2], [4.97, 1.52, 30.88], [4.97, 1.51, 27.77], [7.09, 8.05, 27.24], [7.09, 8.05, 24.21], [4.97, 1.52, 24.48], [5.2, 1.49, 20.14], [7.09, 7.9, 21.24], [2.84, 8.05, 30.2], [0.72, 1.52, 30.88], [0.72, 1.51, 27.77], [2.84, 8.05, 27.24], [2.84, 8.05, 24.21], [0.71, 1.52, 24.48], [0.48, 1.49, 20.15], [2.84, 8.14, 21.24], [7.09, 3.7, 30.2], [4.97, 5.87, 30.88], [4.97, 5.87, 27.77], [7.09, 3.69, 27.24], [7.09, 3.7, 24.2], [4.96, 5.87, 24.48], [4.74, 5.84, 20.07], [7.09, 3.8, 21.23], [2.84, 3.7, 30.2], [0.72, 5.87, 30.88], [0.72, 5.87, 27.77], [2.84, 3.69, 27.24], [2.84, 3.7, 24.21], [0.72, 5.87, 24.48], [0.94, 5.84, 20.07], [2.84, 3.56, 21.25]], "largest_force_eV_per_A": 0.056}, "run_times": ["structure search with the learned potential PET-MAD and D3 (122 atoms): 188 s on 16 vCPUs (AMD EPYC).", "r²SCAN+rVV10 relaxation of a slab in our DFT code, 3 runs (32 to 122 atoms): 26 to 271 s each on 16 vCPUs (Intel Xeon).", "r²SCAN+rVV10 single point of a slab in our DFT code, 3 runs (32 to 122 atoms): 26 to 357 s each on 16 vCPUs (Intel Xeon)."]}